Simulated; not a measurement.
{"formula": "Sr7H12Br2", "space_group": "P-6", "property": "Seebeck coefficient against doping and temperature", "of": {"carriers": "holes"}, "method": {"name": "Boltzmann equation at a constant relaxation time, on r²SCAN's bands with spin–orbit coupling", "program": "The DFT code and BoltzTraP2 26.3.1", "known_error": "In our only tests with gaps over 1 eV in r²SCAN, on three oxides and TiCoSb, whose gaps reach 2.2 eV, it fell short of all 14 measured coefficients, typically by a third. Our checks add no k-points between the lines that a note describes, so a value can occasionally be off by several times what they show, above all where many bands cross near an edge, as in a supercell."}, "notes": ["Each mass is that of one parabolic band with as many holes and the same conductivity or Seebeck coefficient.", "While one sign of carrier conducts, the coefficient depends on how the relaxation time changes with energy, and not on its length. The second set of values has scattering in proportion to the density of states, which in doped crystals missed measurements by more, nearly always falling short, and sometimes had the wrong sign.", "Doping only moves the Fermi level in the static crystal's bands, which is crude at 10²¹ per cm³. Phonon drag and polarons are left out, and whether the crystal can be so doped or so heated isn't calculated.", "The remaining notes are on the crystal's structure and ground state.", "The gap in r²SCAN is typically 20 to 30% too narrow, by our tests."], "caution": "Some of these results are doubtful; see the notes after them.", "structure": {"cell": {"a": 10.047, "c": 4.003}, "sites": [["Sr", "1a", 0, 0, 0], ["Sr", "3j", 0.4079, 0.1001, 0], ["Sr", "3k", 0.1098, 0.7169, 0.5], ["H", "3j", 0.121, 0.2746, 0], ["H", "3j", 0.4236, 0.3622, 0], ["H", "3k", 0.0501, 0.4396, 0.5], ["H", "3k", 0.2135, 0.1088, 0.5], ["Br", "1c", "1/3", "2/3", 0], ["Br", "1f", "2/3", "1/3", 0.5]], "relaxed_in": "r²SCAN", "starting_structure": "a calculated one from the Materials Project"}, "values": {"net_doping_per_cm3": [1e+18, 1e+19, 1e+20, 1e+21], "seebeck_coefficient_microvolt_per_K": {"300 K": [680, 482, 288, 110], "600 K": [757, 559, 361, 169], "900 K": [797, 598, 400, 205]}, "seebeck_coefficient_with_scattering_by_density_of_states_microvolt_per_K": {"300 K": [613, 416, 229, 95], "600 K": [725, 527, 331, 152], "900 K": [772, 574, 377, 185]}, "seebeck_coefficient_by_axis_microvolt_per_K": {"a": {"300 K": [629, 432, 237, 58], "600 K": [705, 507, 309, 122], "900 K": [760, 561, 364, 178]}, "c": {"300 K": [692, 494, 299, 118], "600 K": [765, 567, 369, 174], "900 K": [801, 603, 405, 208]}}, "conductivity_over_relaxation_time_1e18_per_ohm_m_s": {"300 K": [0.0084, 0.084, 0.83, 7.3], "600 K": [0.0072, 0.072, 0.71, 6.7], "900 K": [0.0065, 0.065, 0.64, 6.1]}, "conductivity_over_relaxation_time_by_axis_1e18_per_ohm_m_s": {"a": {"300 K": [0.0025, 0.025, 0.23, 1.4], "600 K": [0.0014, 0.014, 0.14, 1.0], "900 K": [0.001, 0.01, 0.1, 0.84]}, "c": {"300 K": [0.02, 0.2, 2.0, 19], "600 K": [0.019, 0.19, 1.9, 18], "900 K": [0.017, 0.17, 1.7, 17]}}, "fermi_level_below_the_valence_band_top_eV": {"300 K": [-0.14, -0.08, -0.01, 0.07], "600 K": [-0.33, -0.21, -0.09, 0.05], "900 K": [-0.55, -0.37, -0.19, 0.01]}, "conductivity_mass_in_electron_masses": {"300 K": [3.3, 3.3, 3.4, 3.9], "600 K": [3.9, 3.9, 4.0, 4.2], "900 K": [4.4, 4.4, 4.4, 4.6]}, "seebeck_mass_in_electron_masses": {"300 K": [4.2, 4.2, 4.3, 4.1], "600 K": [3.9, 3.9, 3.8, 3.6], "900 K": [3.5, 3.5, 3.5, 3.3]}, "highest_power_factor_over_relaxation_time_1e10_W_per_m_K2_s": {"300 K": 10, "600 K": 19, "900 K": 26}, "doping_at_that_power_factor_per_cm3": {"300 K": 5e+20, "600 K": 1e+21, "900 K": 1e+21}, "seebeck_coefficient_at_that_power_factor_microvolt_per_K": {"300 K": 161, "600 K": 172, "900 K": 205}, "gap_of_these_bands_eV": 4.24}, "ground_state": {"method": "r²SCAN", "program": "dft", "energy_above_hull_meV_per_atom": 0, "magnetic_order": "none"}, "notes_on_the_results": {"notes": ["The bands have a gap of 4.24 eV, against a gap of 4.27 eV without spin–orbit coupling.", "Within 0.3 eV of their top, the valence bands have maxima at Γ (one valley), at Γ (one valley, 0.04 eV lower) and at K (one valley, 0.16 eV lower). Valleys with a barrier of under 15 meV between them count as one. Where two bands cross, the interpolation can make the crossing look like a valley.", "The sums count the calculated bands' states within 1.2 eV of the band edges, with BoltzTraP2's limit on the Fermi function's argument (fd._FD_XMAX) set to 60. For the second set, our script finds the mean squared velocity at each energy in bins of 0.005 meV, on up to eight randomly shifted k-meshes.", "BoltzTraP2 interpolated the bands from 394 k-points that symmetry leaves distinct, and misses further points near the edges by about 1 meV. The crystal's lattice planes lie up to 8.7 Å apart, so each k-point near a band edge was put on a line of 16 across the zone, at right angles to those planes. As a check, the sums were repeated with lines of half as many, with other random shifts. That changes the given tables of Seebeck coefficients and conductivities by 1% or less, with a coefficient's size taken as at least 86 μV/K and at most 500.", "The values without an axis are for grains of all orientations side by side. It can conduct under 5% as well in the plane of a and b as it does at best, so the coefficient there is of little use.", "The highest power factor is sought among the dopings of 10¹⁷ to 10²¹ per cm³ that give the coefficient the carriers' own sign, and leave the Fermi level within 0.5 eV of the gap. At 900 K it is still rising at one of those limits."]}, "run_times": {"this_property": ["r²SCAN+SOC single point with band energies, 2 runs (21 atoms, 54 k-points): 18 s (bands at 20 k-points) and 47 s (bands at 104 k-points) on 16 vCPUs (AMD EPYC).", "r²SCAN+SOC single point with band energies, 2 runs (21 atoms, 54 k-points, bands at 154 k-points): 2.3 to 2.9 min each on 16 vCPUs (Intel Xeon).", "BoltzTraP2, band interpolation and Boltzmann transport, 2 runs (21 atoms, 36 bands): 46 s (394 irreducible k-points) and 48 s (118 irreducible k-points) on 4 vCPUs (AMD EPYC).", "BoltzTraP2, band interpolation and search for valleys (21 atoms, 36 bands, 92 irreducible k-points): 2 s on 4 vCPUs (AMD EPYC).", "Together these used 1.8 vCPU-hours."]}}